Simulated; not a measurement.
{"formula": "Hf2Co2In", "space_group": "Immm", "property": "magnetic ground state among collinear orders", "method": {"name": "r²SCAN", "program": "dft", "known_error": "On metals of V to Ni other than oxides and halides in our tests, it told rightly whether a magnet has a net moment or is an antiferromagnet in 82 of 96, made strong magnets' net moments 14% too large on average, and gave moments to 13 of 22 that have no magnetic order. Its competing phases and elements may have used any of our builds. Put on one zero, their energies agreed within 0.13 meV per atom in nine of ten, but about one magnetic run in fifty ended in another state."}, "notes": ["The moments are spins alone, and a site's is that within a sphere whose radius is about 0.4 of its atom's shortest bond.", "The values with spin–orbit coupling rest on a further run, with no atom moved and the spins started along c. All the others leave it out.", "The polarisation is averaged over about 0.1 eV.", "Moments that are too large can reverse the polarisation's sign, as they do in iron.", "r²SCAN puts the magnetic metals Cr, Fe and Co too low in energy beside many of their compounds, so one that has been made can seem unstable, most of all where that element is among its competing phases.", "In our tests r²SCAN made most magnetic metals' net moments too large, a few by over half. A weak moment can be several times too large, and even a large one may not be real."], "caution": "Some of these results are doubtful; see the notes after them.", "structure": {"cell": {"a": 4.226, "b": 5.327, "c": 7.504}, "sites": [["Hf", "4i", 0, 0, 0.2923], ["Co", "4g", 0, 0.295, 0], ["In", "2b", 0, 0.5, 0.5]], "relaxed_in": "r²SCAN", "starting_structure": "a guess, made by putting other elements into a known structure and scaling its cell"}, "values": {"magnetic_order": "ferromagnetic", "kind_of_order_is_decided_in_this_method": false, "net_moment_μB_per_formula_unit": 1.54, "magnetisation_T": 0.21, "site_moments_μB": {"Hf": -0.14, "Co": 1.12}, "spin_polarisation_at_fermi_level_percent": 41, "with_spin_orbit": {"sizes_of_spin_moments_μB": {"Co": 1.11}, "net_spin_moment_μB_per_formula_unit": 1.54}, "without_it_on_the_same_k_points": {"sizes_of_spin_moments_μB": {"Co": 1.11}, "net_spin_moment_μB_per_formula_unit": 1.54}, "list_of_orders": [{"order": "parallel spins", "energy_meV_per_magnetic_atom": 0}, {"order": "spins opposed in none of the Co–Co pairs at 2.18 Å, none at 3.14 Å, none at 4.22 Å and all at 4.34 Å", "energy_meV_per_magnetic_atom": 6.5}, {"order": "spins opposed in none of the Co–Co pairs at 2.18 Å, none at 3.14 Å, half at 4.22 Å and 1/4 at 4.34 Å", "energy_meV_per_magnetic_atom": 7.9}, {"order": "spins opposed in none of the Co–Co pairs at 2.18 Å, all at 3.14 Å, none at 4.22 Å and half at 4.34 Å", "energy_meV_per_magnetic_atom": 17.1}, {"order": "spins opposed in all of the Co–Co pairs at 2.18 Å, all at 3.14 Å, all at 4.22 Å and half at 4.34 Å (0.2 μB on Co)", "energy_meV_per_magnetic_atom": 109}]}, "ground_state": {"method": "r²SCAN", "program": "dft", "energy_above_hull_meV_per_atom": 133}, "notes_on_the_results": {"notes": ["By their coarse meshes of k-points, the list's energies can be several meV off.", "Another structure of this formula, one built by analogy with a form of Hf₂Ni₂In, in space group P4/mbm, lies 96 meV per atom below the crystal.", "The magnetic order is undecided, since the lowest states are too close to rank with confidence. One of them has opposed spins and no net moment, and the values are for another.", "This is the lowest state found from 12 collinear starts. The list's distances and energies, per Co, are from rougher runs with fewer k-points, on the structure relaxed from parallel spins. With the two compared states relaxed and with the full k-points, the best other state lies 2.3 meV per Co higher. The list leaves out further states, from +17.2 up."]}}